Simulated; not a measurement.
{"formula": "CuZn4Ga", "space_group": "I4/mcm", "property": "relaxed structure and formation energy", "method": {"name": "r²SCAN", "program": "dft", "known_error": "On alloys and other crystals with few anions or none in our tests, it missed measured formation enthalpies by 0.05 eV per atom and volumes by 1.5% on average. Its competing phases and elements may have used any of our builds. Put on one zero, their energies agreed within 0.13 meV per atom in nine of ten, but about one magnetic run in fifty ended in another state."}, "notes": ["The hull is built from a list of measured and predicted phases of these elements, in the same method. Most of those were relaxed by a learned potential and then loosely by DFT, which in a few left the potential's cell as it was.", "In our tests the cohesive energies of 22 transition metals missed by 0.4 eV per atom on average, and a compound carries its elements' errors in proportion.", "The states at the Fermi level are averaged over about 0.1 eV.", "The formation energy is relative to fcc Cu, hcp Zn and α-Ga.", "Our list of phases has no other structure of this formula, so none was compared."], "values": {"formation_energy_eV_per_atom": -0.001, "energy_above_hull_meV_per_atom": 60, "cohesive_energy_eV_per_atom": 2.1, "band_gap_eV": 0.0, "states_at_fermi_level_per_eV_per_atom": 0.27, "unenhanced_sommerfeld_coefficient_mJ_per_K2_per_mol_of_atoms": 0.63, "density_g_per_cm3": 7.29, "volume_Å3_per_atom": 14.99, "magnetic_order": "none", "dimensions_of_bonding": 3, "is_polar": false, "nearest_neighbours_Å": {"Cu–Ga": 2.34, "Cu–Zn": 2.58}, "neighbours": {"Cu": "2 Ga at 2.34 Å (180° apart) and 8 Zn at 2.58 Å", "Zn": "2 Cu at 2.58 Å, 5 Zn at 2.60 to 2.75 Å and 2 Ga at 2.71 Å", "Ga": "2 Cu at 2.34 Å (180° apart) and 8 Zn at 2.71 Å"}, "lowest_mixture_of_other_formulas": [{"formula": "CuZn7", "space_group": "P-6m2", "share_of_atoms": 0.524, "formation_energy_eV_per_atom": -0.048, "structure_is_from": "Alexandria"}, {"formula": "Cu17Zn35", "space_group": "P1", "share_of_atoms": 0.309, "formation_energy_eV_per_atom": -0.115, "structure_is_from": "the Materials Project"}, {"formula": "Ga", "share_of_atoms": 0.167}], "energy_above_that_mixture_meV_per_atom": 60}, "structure": {"cell": {"a": 6.203, "c": 9.354}, "sites": [["Cu", "4a", 0, 0, 0.25], ["Zn", "16l", 0.1481, 0.6481, 0.1408], ["Ga", "4c", 0, 0, 0]], "relaxed_in": "r²SCAN", "before_relaxation": {"source": "a calculated one from the Alexandria database", "space_group": "Fmmm", "cell": {"a": 8.842, "b": 9.004, "c": 9.527}, "sites": [["Cu", "8f", 0.25, 0.25, 0.25], ["Zn", "16m", 0, 0.1467, 0.1415], ["Zn", "16n", 0.1508, 0, 0.3604], ["Ga", "8e", 0.25, 0.25, 0]]}}, "notes_on_the_results": {"notes": ["DFT reaches this structure both by itself and after a learned potential has taken the relaxation's first steps. No distortion of lower symmetry was looked for, except any that an order of spins or orbitals brings, so the crystal may be unstable against one.", "The crystal's relaxation began in space group Fmmm with 12 atoms in the primitive cell, and ended within 0.03 Å of the higher symmetry of space group I4/mcm.", "No lower state came from starting with parallel spins."]}, "run_times": {"relaxation_and_ground_state": ["The learned potential PET-MAD, first guess at the structure, which DFT may not use (12 atoms): 13 s on 4 vCPUs (Intel Xeon).", "r²SCAN single point, 5 runs (12 atoms): from 15 s (6×6×6 k-mesh, light settings) to 29 s (6×6×6 k-mesh, spin-polarised, light settings) on 4 vCPUs (Intel Xeon), summing to 1.8 min.", "r²SCAN single point (12 atoms, 8×8×8 k-mesh): 11 s on 16 vCPUs (AMD EPYC).", "r²SCAN relaxation, 2 runs (12 atoms): 15 s (6×6×6 k-mesh, 11 steps) and 24 s (8×8×8 k-mesh, 8 steps) on 16 vCPUs (AMD EPYC).", "r²SCAN relaxation (12 atoms, 75 k-points, 5 steps): 19 s on 4 vCPUs (Intel Xeon).", "r²SCAN single point with band energies (12 atoms, 245 k-points, bands at 195 k-points): 13 s on 16 vCPUs (AMD EPYC).", "Together these used 26 vCPU-minutes."]}}